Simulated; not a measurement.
{"formula": "RbK4I5", "space_group": "I4/mmm", "property": "spin–orbit splittings at the band edges", "method": {"name": "r²SCAN with spin–orbit coupling", "program": "dft", "known_error": "In our tests on 11 semiconductors with no atom heavier than tellurium, r²SCAN's split-off energies were typically 5% under the measured ones (in Carrier and Wei, arXiv:cond-mat/0403409), while its gaps are usually too narrow, and its spin splittings have had only one test against measurement (Sakano et al., arXiv:1205.3005)."}, "notes": ["The bands, and so the gap, were made self-consistent with spin–orbit coupling, with no atom moved.", "The crystal has an inversion, which with time reversal keeps every level twofold, so no band's spins are split.", "The remaining notes are on the crystal's structure and ground state.", "The gap of a halide in r²SCAN+rVV10 is typically 25 to 35% too narrow, by our tests.", "With spin–orbit coupling a gap in r²SCAN+rVV10 is usually too narrow, so it needn't be nearer the real one than the gap without."], "caution": "Some of these results are doubtful; see the notes after them.", "structure": {"cell": {"a": 5.003, "c": 35.323}, "sites": [["Rb", "2a", 0, 0, 0], ["K", "4e", 0, 0, 0.2009], ["K", "4e", 0, 0, 0.3992], ["I", "2b", 0, 0, 0.5], ["I", "4e", 0, 0, 0.1022], ["I", "4e", 0, 0, 0.2999]], "relaxed_in": "r²SCAN+rVV10", "starting_structure": "a calculated one from the Alexandria database"}, "values": {"r²SCAN_gap_without_the_coupling_eV": 4.63, "r²SCAN_gap_with_the_coupling_eV": 4.32, "valence_top_at": "Γ", "conduction_bottom_at": "Γ", "valence_spin_splitting_meV": 0, "valence_spin_splitting_coefficient_α_eV_Å": 0, "conduction_spin_splitting_meV": 0, "conduction_spin_splitting_coefficient_α_eV_Å": 0}, "ground_state": {"method": "r²SCAN+rVV10", "program": "dft", "energy_above_hull_meV_per_atom": 3, "magnetic_order": "none"}, "notes_on_the_results": {"notes": ["Without the coupling, the valence edge at Γ has three levels within 3.1 meV. With it, the second pair of levels there lies 2.5 meV lower than the first, and the third 152 meV lower. The closest fit to one threefold level has a split-off energy of 151 meV. That doesn't count as a value, since without the coupling another level lies only 141 meV beyond them, and may be among those pairs.", "Without the coupling, the conduction edge isn't a threefold level that lies clear of the other bands, so it gets no split-off energy."]}, "run_times": {"this_property": ["r²SCAN single point, 2 runs (10 atoms): 15 s (25 k-points) and 19 s (128 k-points) on 4 vCPUs (Intel Xeon).", "r²SCAN single point with band energies, 2 runs (10 atoms, 25 k-points): 9 s (bands at 3 k-points) and 16 s (bands at 29 k-points) on 4 vCPUs (Intel Xeon).", "r²SCAN+SOC single point with band energies (10 atoms, 25 k-points, with a search for the band edges over many further k-points): 7 s on 16 vCPUs (AMD EPYC).", "Together these used 5.8 vCPU-minutes."]}}